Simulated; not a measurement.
{"formula": "V2P2O7", "space_group": "C2/m", "property": "magnetic ordering temperature, exchange couplings and magnons", "method": {"name": "r²SCAN+U (U = 1 eV on V) fit to collinear orders' energies, with a classical Monte Carlo", "program": "The DFT code and UppASD 6.0.2", "known_error": "On oxides and fluorides with a U it was mostly too low, and came within a quarter of the measured ordering temperature for 7 of 9 in our first test but only 1 of 11 in a second, where it gave 0.1 to 2 times the measured one, and it was far too high for a ferromagnetic iodide."}, "notes": ["The couplings are from the energies of collinear orders, with the relaxed crystal held. 20 runs were made, in cells of up to 22 atoms. The k-meshes have 36 to 80 points.", "The magnons are from linear spin-wave theory without anisotropy.", "The Curie–Weiss temperature is much rougher than an ordering temperature, and can have the wrong sign where couplings compete.", "A coupling's neighbours are the number of such pairs that an atom of its first site has, on average.", "With the same couplings, quantum spins S would have mean-field and Curie–Weiss temperatures (S + 1)/S times as large as these classical ones.", "With a U the couplings and magnons may still be too strong. Classical spins order too low, which can hide that in the temperature.", "The remaining notes are on the crystal's structure and ground state.", "In our tests on oxides, the gap in r²SCAN with a U missed measured ones by 0.5 eV on average, and was about as often too wide as too narrow.", "r²SCAN+U can choose the wrong magnetic order, or give one to a crystal that really has none."], "caution": "The crystal's structure or ground state is in some doubt; see the notes after the results.", "values": {"neel_temperature_K": 23, "mean_field_temperature_K": 116, "curie_weiss_temperature_K": -115, "model_keeps_the_order": true, "magnon_bandwidth_meV": 14, "fastest_magnon_speed_km_per_s": 5.0, "slowest_magnon_speed_km_per_s": 1.5, "mean_spins_with_what_they_induce_μB": {"V": 3.0}, "chief_couplings": [{"pair": "V–V", "distance_Å": 3.13, "neighbours": 1, "spins": "opposed", "J_meV": -25.4}, {"pair": "V–V", "distance_Å": 3.46, "neighbours": 2, "spins": "opposed", "J_meV": -1.8}, {"pair": "V–V", "distance_Å": 4.53, "neighbours": 2, "spins": "opposed", "J_meV": -0.44}, {"pair": "V–V", "distance_Å": 5.18, "neighbours": 2, "spins": "parallel", "J_meV": 0.07}, {"pair": "V–V", "distance_Å": 5.33, "neighbours": 1, "spins": "opposed", "J_meV": -0.7}, {"pair": "V–V", "distance_Å": 5.35, "neighbours": 4, "spins": "parallel", "J_meV": -0.03}, {"pair": "V–V", "distance_Å": 5.51, "neighbours": 2, "spins": "parallel", "J_meV": 0.12}, {"pair": "V–V", "distance_Å": 6.6, "neighbours": 4, "spins": "opposed", "J_meV": 0.17}, {"pair": "V–V", "distance_Å": 6.99, "neighbours": 2, "spins": "parallel", "J_meV": -0.05}, {"pair": "V–V", "distance_Å": 7.23, "neighbours": 2, "spins": "opposed", "J_meV": -0.01}]}, "structure": {"cell": {"a": 6.56, "b": 8.458, "c": 4.532, "beta": 100.98}, "sites": [["V", "4g", 0, 0.3149, 0], ["P", "4i", 0.2193, 0, 0.4102], ["O", "2c", 0, 0, 0.5], ["O", "4i", 0.3698, 0, 0.711], ["O", "8j", 0.2316, 0.1503, 0.229]], "relaxed_in": "r²SCAN+U (U = 1 eV on V)", "starting_structure": "a calculated one from the Alexandria database"}, "ground_state": {"method": "r²SCAN+U", "program": "dft", "energy_above_hull_meV_per_atom": 23, "magnetic_order": "antiferromagnetic"}, "notes_on_the_results": {"notes": ["They are fitted to E = −Σ J e·e over pairs of unit vectors, so a positive J favours parallel spins. There are 11 couplings, out to 7.2 Å, which take in those of longer bonds. Of the couplings, 1 is too small to tell from none, and taken as none. The fit has no separate term for one bond within that reach, at 6.18 Å, so its coupling is either missing or taken in by others. The fit misses the energies by 0.00 meV per spin, where those energies span 30 meV per spin.", "All of one atom's couplings add up to: V +30.0 meV. In such a sum each counts as positive where it favours this order. In the model, parallel spins lie 30 meV per spin above this order, with the structure held.", "In the model this order is stable against every small turn, so no spiral, canting or other order lies lower.", "The remaining notes are on the crystal's structure and ground state.", "Another structure of this formula, one from the Materials Project in space group P2_1/c, lies 7 meV per atom below the crystal."]}, "run_times": {"this_property": ["r²SCAN+U single point, 13 runs (spin-polarised): from 14 s (11 atoms, 80 k-points) to 50 s (22 atoms, 40 k-points) on 4 vCPUs (AMD EPYC), summing to 4.7 min.", "r²SCAN+U single point, 7 runs (22 atoms, spin-polarised): from 8 s (40 k-points) to 16 s (48 k-points) on 16 vCPUs (AMD EPYC), summing to 71 s.", "UppASD, classical Heisenberg Monte Carlo temperature scan with the model's ground state and spin waves (4 spins and 44 couplings per cell, supercells of some thousands of spins): 30 s on 16 vCPUs (AMD EPYC).", "Together these used 46 vCPU-minutes."]}}